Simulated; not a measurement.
{"formula": "La6Au2Zn", "space_group": "Immm", "property": "Mössbauer parameters", "of": {"nucleus": "197Au"}, "method": {"name": "r²SCAN", "program": "dft", "known_error": "Those of linear gold(I) were 11 to 38% too small, and those of square-planar gold(III) up to 1.9 mm/s off, most of all where the measured one is near zero."}, "notes": ["Spin–orbit coupling is left out, which can move the gradients at and beside Au. In our tests it moved some heavy elements' by next to nothing, and Bi's in Bi₂Se₃ by over half.", "Where the asymmetry is near 1, the signs and Vzz's axis say little.", "The line was fitted to shifts from −1.47 to +2.45 mm/s, so one outside that range may be further off."], "structure": {"cell": {"a": 10.151, "b": 10.387, "c": 10.611}, "sites": [["La", "8l", 0, 0.3117, 0.2531], ["La", "8m", 0.2089, 0, 0.1637], ["La", "8n", 0.2726, 0.3341, 0], ["Au", "4g", 0, 0.1604, 0], ["Au", "4i", 0, 0, 0.3635], ["Zn", "2b", 0, 0.5, 0.5], ["Zn", "2d", 0.5, 0, 0.5]], "relaxed_in": "r²SCAN", "starting_structure": "a guess, made by putting other elements into a known structure and scaling its cell"}, "values": {"sites": {"Au1": {"isomer_shift_mm_per_s": null, "quadrupole_splitting_mm_per_s": -2.5, "Vzz_1e21_V_per_m2": -21.1, "asymmetry": 0.85, "Vzz_axis": "along a"}, "Au2": {"isomer_shift_mm_per_s": null, "quadrupole_splitting_mm_per_s": -2.29, "Vzz_1e21_V_per_m2": -19.6, "asymmetry": 0.81, "Vzz_axis": "along b"}}}, "ground_state": {"method": "r²SCAN", "program": "dft", "energy_above_hull_meV_per_atom": 62, "magnetic_order": "none"}, "notes_on_the_results": {"notes": ["The parameters are for atoms at rest. Velocities are for the γ ray of 77.3 keV. The splitting has the sign of eQVzz, for the ground level's tabulated quadrupole moment Q of +547 mb (Stone, IAEA, INDC(NDS)-0833, 2021). A site's number counts its element's sites in the structure's order.", "At Au1 the isomer shift comes out as +7.33 mm/s.", "At Au2 the isomer shift comes out as +7.28 mm/s.", "By Löwdin's projections in the DFT code, Au1's d orbitals hold 9.55 electrons, and dxy + dx²−y² − (dxz + dyz)/2 − dz² is +0.02, with z along the axis of Vzz; Au2's d orbitals hold 9.53 electrons, and dxy + dx²−y² − (dxz + dyz)/2 − dz² is −0.03, with z along the axis of Vzz. These counts move charge from anions to cations, so they compare only between sites with like neighbours, and to about 0.03 electron. A positive imbalance makes Vzz more positive, but uneven p orbitals, which aren't counted, often outweigh it.", "The isomer shift is against a source in Pt, from the density at the nucleus by a straight line that is fitted to the measured shifts of 12 sites. It misses those by nearly a fifth of their range, so the shift isn't given as a value."]}, "run_times": {"this_property": ["r²SCAN single point with electric field gradients (18 atoms, 7×7×7 k-mesh): 2.1 min on 4 vCPUs (Intel Xeon).", "r²SCAN single point with electric field gradients on a coarser k-mesh as a check (18 atoms, 192 k-points): 2.8 min on 4 vCPUs (Intel Xeon).", "r²SCAN single point (18 atoms, 192 k-points): 76 s on 16 vCPUs (Intel Xeon).", "Together these used 40 vCPU-minutes."]}}